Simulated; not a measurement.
{"formula": "C4H12Br4PtS2", "space_group": "P2_1/c", "property": "effective masses", "method": {"name": "r²SCAN+rVV10 without spin–orbit coupling or phonons, as the bare bands' conductivity masses, averaged over each edge's carriers at 300 K", "program": "The DFT code and BoltzTraP2 26.3.1"}, "notes": ["A carrier's mass is the harmonic mean over directions.", "The distance to the next band is the least at one k-point, among the states within 0.1 eV of the edge.", "Spin–orbit coupling on its heavy atoms can change the masses markedly.", "Coordinates of k are in the reciprocal axes of the conventional cell."], "caution": "Some of these results are doubtful; see the notes after them.", "structure": {"cell": {"a": 7.199, "b": 7.057, "c": 13.12, "beta": 111.14}, "sites": [["Pt", "2a", 0, 0, 0], ["C", "4e", 0.2721, 0.2225, 0.3938], ["C", "4e", 0.298, 0.1147, 0.5975], ["H", "4e", 0.1814, 0.2211, 0.8143], ["H", "4e", 0.2292, 0.1104, 0.6589], ["H", "4e", 0.3196, 0.0793, 0.3834], ["H", "4e", 0.3351, 0.5293, 0.0812], ["H", "4e", 0.3984, 0.1858, 0.9351], ["H", "4e", 0.4273, 0.2076, 0.6226], ["S", "4e", 0.1148, 0.1967, 0.472], ["Br", "4e", 0.1522, 0.6784, 0.385], ["Br", "4e", 0.2957, 0.5764, 0.6649]], "relaxed_in": "r²SCAN+rVV10", "starting_structure": "a measured one from the Crystallography Open Database"}, "values": {"electron_mass_mₑ": 2.2, "electron_masses_by_direction_mₑ": {"at 3° from c": 1.3, "at 3° from the normal to the bc plane": 2.7, "along b": 4.0}, "electron_density_of_states_mass_mₑ": 2.2, "effective_density_of_conduction_states_at_300_K_per_cm3": 8.2e+19, "conduction_bottom_at": "zone-boundary point k = (0.5, 0, 0)", "distance_to_the_next_conduction_band_eV": 0.19, "hole_mass_mₑ": 9.5, "hole_masses_by_direction_mₑ": {"at 16° from the normal to the ab plane": 7.0, "at 16° from a": 9.8, "along b": 14}, "hole_density_of_states_mass_mₑ": 11, "effective_density_of_valence_states_at_300_K_per_cm3": 9.6e+20, "valence_top_at": "near k = (0.2, 0, −0.42)", "distance_to_the_next_valence_band_eV": 0.0}, "ground_state": {"method": "r²SCAN+rVV10", "program": "dft", "energy_above_hull_meV_per_atom": 0, "magnetic_order": "none"}, "notes_on_the_results": {"notes": ["The remaining notes are on the crystal's structure and ground state.", "In our tests on crystals of molecules, so narrow a gap in r²SCAN+rVV10 was typically 25 to 40% narrower than HSE06's."], "on_the_method": {"known_error": "We have no test on crystals of molecules or on bands as narrow as its holes', whose masses depend strongly on the functional, and whose real carriers often hop as small polarons."}}, "run_times": {"this_property": ["r²SCAN+rVV10 single point with band energies, 7 runs (46 atoms, 18 k-points): from 12 s (bands at 1 k-point) to 61 s (bands at 320 k-points) on 16 vCPUs, summing to 4.5 min.", "BoltzTraP2, band interpolation and Boltzmann transport (46 atoms, 14 bands, 537 irreducible k-points): 17 s on 4 vCPUs (AMD EPYC).", "Together these used 74 vCPU-minutes."]}}